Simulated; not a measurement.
{"formula": "Mo2Ru5SiB2", "space_group": "P4/mbm", "property": "electric field gradients and quadrupole couplings", "method": {"name": "r²SCAN", "program": "dft", "known_error": "In our tests on 74 crystals, 83 quadrupole couplings of various elements lay typically 10% from the measured ones, and within 25% four times in five, though small ones can be far off."}, "notes": ["The gradients are for atoms at rest. Vzz is the tensor's principal value of largest size. A coupling is the size of eQVzz/h, for the isotope's tabulated quadrupole moment Q (Stone, IAEA, INDC(NDS)-0833, 2021). A site's number counts its element's sites in the structure's order."], "caution": "Some of these results are doubtful; see the notes after them.", "values": {"sites": {"Mo": {"Vzz_1e21_V_per_m2": -8.36, "asymmetry": 0.85, "isotope": "95Mo", "quadrupole_coupling_size_MHz": 4.45, "highest_NQR_line_MHz": 1.21}, "Ru1": {"Vzz_1e21_V_per_m2": 3.36, "asymmetry": 0.11, "isotope": "101Ru", "quadrupole_coupling_size_MHz": 37.4, "highest_NQR_line_MHz": 11.2}, "Ru2": {"Vzz_1e21_V_per_m2": 2.94, "asymmetry": 0.13, "isotope": "101Ru", "quadrupole_coupling_size_MHz": 32.7, "highest_NQR_line_MHz": 9.78}, "Si": {"Vzz_1e21_V_per_m2": 2.24, "asymmetry": 0.0}, "B": {"Vzz_1e21_V_per_m2": -0.14, "asymmetry": 0.02, "Vzz_axis": "along c", "isotope": "11B", "quadrupole_coupling_size_MHz": 0.141, "highest_NQR_line_MHz": 0.071}}}, "structure": {"cell": {"a": 9.202, "c": 2.863}, "sites": [["Mo", "4g", 0.1788, 0.6788, 0], ["Ru", "2c", 0, 0.5, 0.5], ["Ru", "8j", 0.0641, 0.21, 0.5], ["Si", "2a", 0, 0, 0], ["B", "4g", 0.3744, 0.8744, 0]], "relaxed_in": "r²SCAN", "starting_structure": "a calculated one from the Alexandria database"}, "ground_state": {"method": "r²SCAN", "program": "dft", "energy_above_hull_meV_per_atom": 0, "magnetic_order": "none"}, "notes_on_the_results": {"notes": ["By Löwdin's projections, B's p orbital along the axis of Vzz holds 0.84 electrons, and the two across it 0.88 each on average. These counts move charge from anions to cations, so they compare only between sites with like neighbours, and to about 0.03 electron. In our tests an imbalance of under 0.2 electron followed the gradient poorly.", "At Mo, Ru1, Ru2 and Si, a coarser mesh of k-points may change the gradient by up to a quarter, or by 0.04 × 10²¹ V/m² where it is small.", "Where the asymmetry is near 1, Vzz's sign and axis say little."]}, "run_times": {"this_property": ["r²SCAN single point with electric field gradients, 2 runs (20 atoms): 13 s (352 k-points) and 17 s (750 k-points) on 16 vCPUs.", "r²SCAN single point (20 atoms, 352 k-points): 21 s on 16 vCPUs (Intel Xeon).", "Together these used 14 vCPU-minutes."]}}